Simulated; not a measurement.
{"material": "amorphous Ge₃₈Se₅₄S₈", "family": "infrared chalcogenide glasses", "design": {"base": "Se", "second": "S", "second_percent": 8, "third": "Ge", "third_percent": 38, "fourth": null, "fourth_percent": 0}, "nominal_atomic_percent": {"Ge": 38.0, "S": 8.0, "Se": 54.0}, "method": "One cell of this glass, which learned potentials quenched from the melt and DFT then relaxed. One cell's values scatter about the glass's. The melts were cooled under a load, which was chosen to bring six trial glasses near their measured densities. So fast a quench leaves more disorder than a real glass has, and the composition may really crystallise or unmix. VASP then calculated the cells in r²SCAN+rVV10 at one k-point, without spin. A cell counts as relaxed if no force is over 0.15 eV/Å. A learned potential proposes how the ions follow a strain or a field, and directions in which it slides are pinned. That can leave one cell's modulus a fifth too high. The moduli are Voigt's averages, an upper bound. Neighbours are counted within 0.4 Å of the sum of their covalent radii but not across four-membered rings, and their means are over the atoms. The mean bond length averages each kind of bond's median. The formation energy is from the elements' crystals and molecules, whose runs had their own cutoff and k-meshes, with no correction. The electrons' responses are plain r²SCAN's. The spectrum is of independent electrons on a finer mesh, with the empty bands raised by HSE06's shift. Tauc's line is fitted where α is 100,000 to 400,000 per cm. The index is at 1550 nm, from that spectrum alone. The index leaves out the defects' absorption, below the Tauc gap or under 0.25 eV in r²SCAN. A nearly gapless cell's index can be a fifth from the others'.", "check_against_measurements": {"summary": "Against measurements on chalcogenide films and glasses, this method's mean error, and its root-mean-square error in a change, were: density 3% low and 4% (32 cases, and 1 with no value); Young's modulus 14% low and 20% (32 cases); index 7% high and 11% (18 cases); dielectric constant κ 4% high and 24% (8 cases, and 2 with no value); Tauc gap 22% low and 29% (27 cases). Over amorphous materials of all sorts, they were 1% high and 2% for 50 bond lengths, and 1% high and 13% for 53 coordination numbers. Between like materials the Tauc gap did no better than predicting no change. There were too few cases to judge dielectric constant κ. No formation energy or thermal conductivity was compared.", "properties": {"density": {"bar": "met", "least_change_taken_as_resolved": "10%"}, "Young's modulus": {"bar": "missed, with an error in a change of 20%, against a bar of 13% and 44% for predicting no change", "least_change_taken_as_resolved": "22%"}, "refractive index": {"bar": "missed, with an error in a change of 11%, against a bar of 3.5% and 22% for predicting no change", "least_change_taken_as_resolved": "13%"}, "mean bond length": {"bar": "missed, with an error in a change of 2.7% among films, against a bar of 2% and 22% for predicting no change", "least_change_taken_as_resolved": "4%"}, "mean coordination number": {"bar": "missed, with an error in a change of 13% (15% among films), against a bar of 10% and 69% for predicting no change", "least_change_taken_as_resolved": "17%"}}, "failed": {"Tauc gap, between like materials": "an error in a change of 29%, against a bar of 9% and 24% for predicting no change"}}, "doubts": ["Its gap in r²SCAN is under 0.25 eV on the spectrum's finer mesh, and defect levels often inflate such a cell's ε∞, which here is 7.4."], "atoms_in_the_cell": {"Ge": 38, "S": 8, "Se": 54}, "density_g_per_cm3": 4.293, "youngs_modulus_gpa": 21.728, "mean_coordination": 2.78, "mean_bond_length_angstrom": 2.378, "formation_energy_ev_per_atom": -0.194, "static_dielectric_constant": 11.869, "refractive_index": 2.681, "tauc_gap_ev": 1.487, "bulk_modulus_gpa": 16.193, "shear_modulus_gpa": 8.512, "electronic_dielectric_constant": 7.42, "hse06_gap_between_levels_at_gamma_ev": 0.543, "failures": [], "structure_from_the_learned_potential": {"cubic_cell_side_angstrom": 14.058, "positions_angstrom": {"Ge": [[2.695, 10.001, 2.647], [4.347, 1.683, 4.055], [11.312, 7.738, 8.677], [5.787, 4.108, 7.682], [5.768, 8.64, 4.301], [0.193, 10.043, 4.996], [6.106, 10.052, 11.215], [4.405, 13.532, 11.025], [6.534, 1.668, 5.549], [11.317, 9.083, 11.8], [0.074, 2.837, 13.237], [7.797, 7.631, 7.145], [8.893, 4.092, 0.729], [1.36, 3.905, 4.767], [7.594, 13.079, 3.72], [7.554, 12.326, 6.998], [3.541, 1.739, 12.914], [1.585, 10.498, 8.376], [11.68, 5.296, 6.048], [0.84, 8.141, 0.251], [4.8, 8.747, 0.253], [4.699, 1.904, 1.032], [2.76, 8.212, 10.928], [12.402, 10.601, 1.122], [12.386, 4.052, 1.243], [2.667, 13.167, 9.282], [9.552, 12.349, 0.942], [7.183, 6.786, 12.879], [11.854, 1.51, 10.56], [10.105, 1.542, 5.795], [2.429, 7.668, 3.314], [5.679, 6.39, 9.693], [10.676, 12.226, 11.516], [10.801, 4.225, 9.381], [7.751, 6.46, 2.137], [11.187, 12.3, 4.318], [2.512, 2.153, 7.322], [13.023, 5.645, 3.123]], "S": [[12.523, 9.176, 9.789], [12.909, 4.672, 13.155], [10.063, 10.228, 0.963], [6.77, 4.01, 5.73], [1.401, 0.915, 8.782], [8.054, 4.381, 2.791], [4.546, 5.966, 7.819], [7.382, 12.558, 1.576]], "Se": [[11.261, 13.488, 9.565], [9.863, 8.91, 7.178], [9.452, 13.621, 13.006], [11.865, 13.74, 5.968], [11.007, 6.554, 4.191], [5.793, 12.828, 5.21], [3.374, 11.805, 7.483], [0.711, 7.716, 11.985], [10.565, 2.506, 0.827], [13.024, 6.452, 7.608], [6.162, 9.469, 6.445], [2.101, 1.338, 5.081], [2.111, 6.442, 1.323], [4.276, 3.613, 2.612], [5.095, 10.206, 2.506], [8.029, 8.126, 3.742], [8.952, 11.49, 4.858], [1.693, 4.314, 7.203], [10.41, 6.33, 10.405], [11.167, 13.506, 2.265], [13.204, 0.833, 12.37], [8.142, 0.76, 7.308], [5.712, 6.444, 0.889], [8.392, 1.258, 3.783], [6.962, 1.484, 0.414], [7.22, 3.483, 13.227], [3.765, 10.28, 11.503], [0.792, 7.721, 5.003], [12.687, 8.043, 0.95], [4.828, 1.88, 7.834], [12.922, 3.161, 9.204], [4.247, 6.437, 11.582], [5.162, 1.715, 11.195], [9.372, 10.451, 10.768], [9.81, 2.708, 10.906], [1.858, 11.535, 4.183], [6.534, 12.357, 10.842], [7.08, 8.325, 9.672], [2.973, 13.48, 12.953], [9.782, 4.47, 7.22], [0.995, 11.784, 10.267], [2.097, 3.454, 12.203], [4.367, 6.727, 4.292], [4.148, 0.008, 2.352], [9.389, 6.493, 0.327], [7.063, 4.468, 9.67], [12.067, 10.084, 4.02], [7.076, 9.329, 13.344], [2.27, 8.206, 8.611], [1.76, 10.354, 0.526], [13.636, 10.681, 7.14], [0.135, 2.428, 1.505], [12.586, 11.208, 12.498], [12.86, 3.568, 4.809]]}}, "structure_relaxed_by_dft": {"cubic_cell_side_angstrom": 14.122, "positions_angstrom": {"Ge": [[2.751, 10.012, 2.645], [4.338, 1.645, 4.127], [11.283, 7.661, 8.734], [5.682, 4.113, 7.668], [5.849, 8.677, 4.241], [0.237, 9.972, 5.064], [6.596, 10.309, 11.181], [4.358, 13.748, 11.04], [6.696, 1.681, 5.688], [11.077, 9.055, 11.854], [14.066, 2.897, 13.331], [7.777, 7.651, 7.136], [8.813, 4.012, 0.732], [1.355, 4.024, 4.853], [7.847, 13.224, 3.906], [7.799, 12.508, 7.193], [3.449, 1.83, 13.001], [1.677, 10.53, 8.444], [11.674, 5.331, 6.031], [0.893, 8.196, 0.187], [4.946, 8.872, 0.132], [4.54, 1.878, 1.08], [3.003, 8.392, 11.034], [12.471, 10.601, 1.131], [12.269, 4.109, 1.251], [2.658, 13.26, 9.328], [9.656, 12.361, 1.066], [7.29, 6.851, 12.875], [11.839, 1.497, 10.635], [10.351, 1.471, 6.004], [2.499, 7.667, 3.278], [5.721, 6.405, 9.682], [10.595, 12.297, 11.568], [10.736, 4.153, 9.353], [7.812, 6.477, 2.1], [11.389, 12.317, 4.343], [2.419, 2.136, 7.329], [13.032, 5.743, 3.069]], "S": [[12.403, 9.132, 9.937], [12.807, 4.708, 13.196], [10.131, 10.22, 1.172], [6.674, 4.179, 5.749], [1.327, 0.88, 8.82], [8.029, 4.398, 2.808], [4.394, 5.936, 7.957], [7.529, 12.657, 1.77]], "Se": [[11.39, 13.48, 9.672], [9.899, 8.878, 7.214], [9.329, 13.532, 13.129], [12.179, 13.753, 5.931], [11.004, 6.628, 4.204], [6.0, 12.969, 5.351], [3.387, 11.912, 7.51], [0.881, 7.924, 11.962], [10.519, 2.467, 0.808], [13.024, 6.429, 7.648], [6.224, 9.546, 6.368], [1.922, 1.484, 5.073], [2.127, 6.464, 1.266], [4.179, 3.611, 2.6], [5.148, 10.267, 2.493], [8.095, 8.181, 3.67], [9.175, 11.553, 4.963], [1.624, 4.306, 7.328], [10.358, 6.231, 10.427], [11.385, 13.495, 2.252], [13.172, 0.859, 12.467], [8.483, 0.732, 7.587], [5.788, 6.529, 0.823], [8.804, 1.278, 3.941], [6.827, 1.452, 0.455], [7.147, 3.405, 13.279], [4.121, 10.401, 11.549], [0.866, 7.65, 5.006], [12.742, 8.075, 0.734], [4.768, 1.831, 7.773], [12.873, 3.11, 9.21], [4.413, 6.534, 11.674], [4.991, 1.912, 11.191], [9.266, 10.613, 10.489], [9.754, 2.644, 10.898], [1.9, 11.476, 4.261], [6.525, 12.721, 10.912], [7.153, 8.308, 9.594], [2.884, 13.618, 12.926], [9.756, 4.484, 7.168], [1.086, 11.782, 10.364], [1.956, 3.523, 12.289], [4.463, 6.748, 4.235], [3.972, 14.091, 2.331], [9.461, 6.397, 0.319], [7.034, 4.438, 9.638], [12.214, 10.054, 4.03], [7.279, 9.375, 13.397], [2.391, 8.267, 8.733], [1.835, 10.393, 0.509], [13.759, 10.559, 7.234], [0.009, 2.518, 1.541], [12.415, 11.123, 12.555], [12.91, 3.679, 4.759]]}}, "run_times": ["melt and quench on a learned NEP in LAMMPS, and an anneal on PET-MAD-S 1.6, 6 runs (100 atoms): 837 to 1,227 s each on 4 vCPUs (AMD EPYC, Intel Xeon).", "r²SCAN+rVV10 relaxation in VASP, 6 runs (100 atoms): 450 to 1,430 s each on 16 vCPUs (AMD EPYC, Intel Xeon).", "r²SCAN response to a field in VASP, 4 runs (100 atoms): 1,295 to 2,685 s each on 16 vCPUs (AMD EPYC, Intel Xeon).", "r²SCAN+rVV10 force constants in VASP, 4 runs (100 atoms): 472 to 784 s each on 16 vCPUs (AMD EPYC).", "r²SCAN+rVV10 elastic constants in VASP, 6 runs (100 atoms): 725 to 1,179 s each on 16 vCPUs (AMD EPYC, Intel Xeon).", "HSE06 levels in VASP, 4 runs (100 atoms): 153 to 198 s each on 16 vCPUs (AMD EPYC, Intel Xeon).", "r²SCAN optical spectrum in VASP, 4 runs (100 atoms): 460 to 906 s each on 16 vCPUs (AMD EPYC, Intel Xeon)."]}